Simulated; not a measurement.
{"formula": "CsTcP", "space_group": "P4/nmm", "property": "relaxed structure and formation energy", "method": {"name": "r²SCAN+rVV10", "program": "dft", "known_error": "On layered crystals in our tests, it missed measured formation enthalpies by 0.08 eV per atom and volumes by 1.9% on average. Its competing phases and elements may have used any of our builds. Put on one zero, their energies agreed within 0.13 meV per atom in nine of ten, but about one magnetic run in fifty ended in another state."}, "notes": ["A learned potential took the relaxation's first steps, and DFT finished it. No distortion of lower symmetry was looked for, except any that an order of spins or orbitals brings, so the crystal may be unstable against one.", "The hull is built from a list of measured and predicted phases of these elements, in the same method. Most of those were relaxed by a learned potential and then loosely by DFT, which in a few left the potential's cell as it was.", "In our tests the cohesive energies of 22 transition metals missed by 0.4 eV per atom on average, and a compound carries its elements' errors in proportion.", "The density takes Tc's mass number as 98.", "The states at the Fermi level are averaged over about 0.1 eV.", "The formation energy is relative to bcc Cs, hcp Tc and black P (measured enthalpies usually start from red P or else from white P, which lies higher).", "Our list of phases has no other structure of this formula, so none was compared.", "Technetium has no stable isotope, so this crystal is radioactive."], "caution": "Some of these results are doubtful; see the notes after them.", "values": {"formation_energy_eV_per_atom": -0.471, "energy_above_hull_meV_per_atom": 14, "cohesive_energy_eV_per_atom": 4.13, "band_gap_eV": 0.0, "states_at_fermi_level_per_eV_per_atom": 0.81, "unenhanced_sommerfeld_coefficient_mJ_per_K2_per_mol_of_atoms": 1.92, "density_g_per_cm3": 4.32, "volume_Å3_per_atom": 33.55, "magnetic_order": "ferromagnetic", "kind_of_order_is_decided_in_this_method": false, "net_moment_μB_per_formula_unit": 0.25, "dimensions_of_bonding": 2, "is_polar": false, "nearest_neighbours_Å": {"Tc–P": 2.34, "Cs–P": 3.6}, "neighbours": {"Cs": "4 P at 3.60 Å [CsP₄, all to one side, with angles of 70 and 108°; 1 more P at 4.33 Å]", "Tc": "4 P at 2.34 Å and 4 Tc at 2.92 Å [TcP₄ tetrahedron, angles 103 to 123°]", "P": "4 Tc at 2.34 Å and 4 Cs at 3.60 Å [PTc₄Cs₄ square antiprism]"}, "shortest_distances_of_other_pairs_Å": {"Cs–Tc": 3.82}, "lowest_mixture_of_other_formulas": [{"formula": "Cs2TcP2", "space_group": "Ibam", "share_of_atoms": 0.667, "formation_energy_eV_per_atom": -0.573, "structure_is_by_analogy": true}, {"formula": "Tc3P", "space_group": "I-4", "share_of_atoms": 0.267, "formation_energy_eV_per_atom": -0.388, "structure_is_from": "the Materials Project"}, {"formula": "Cs", "share_of_atoms": 0.067}], "energy_above_that_mixture_meV_per_atom": 14}, "structure": {"origin_choice": 2, "cell": {"a": 4.125, "c": 11.832}, "sites": [["Cs", "2c", 0.25, 0.25, 0.2722], ["Tc", "2a", 0.75, 0.25, 0], ["P", "2c", 0.25, 0.25, 0.9063]], "relaxed_in": "r²SCAN+rVV10", "before_relaxation": {"source": "a calculated one from the Alexandria database", "space_group": "P4/nmm", "origin_choice": 2, "cell": {"a": 4.172, "c": 11.834}, "sites": [["Cs", "2c", 0.25, 0.25, 0.2726], ["Tc", "2a", 0.75, 0.25, 0], ["P", "2c", 0.25, 0.25, 0.9066]]}}, "notes_on_the_results": {"notes": ["Through its 4 P, Tc shares edges with 4 Tc, and corners with 4 Tc (Tc–P–Tc 123°). That count leaves out Cs.", "The strongest bonds, judged by their lengths, form layers, and the shortest contact between those is Cs–Cs at 6.13 Å.", "The magnetic order is undecided, since the lowest states are too close to rank with confidence. DFT often gives a metal weak moments that the real one lacks, so this one's may not be real."]}, "run_times": {"relaxation_and_ground_state": ["The learned potential PET-MAD, first guess at the structure, which DFT may not use (6 atoms): 14 s on 4 vCPUs (AMD EPYC).", "r²SCAN+rVV10 single point, 6 runs: from 9 s (6 atoms, 144 k-points, light settings) to 25 s (12 atoms, 72 k-points, spin-polarised, light settings) on 4 vCPUs (Intel Xeon), summing to 97 s.", "r²SCAN+rVV10 single point, 5 runs (spin-polarised, light settings): from 4 s to 24 s (both of those: 12 atoms, 72 k-points) on 16 vCPUs, summing to 54 s.", "r²SCAN+rVV10 relaxation, 5 runs (spin-polarised): from 15 s (6 atoms, 432 k-points, 5 steps) to 1.7 min (6 atoms, 576 k-points, 5 steps) on 16 vCPUs, summing to 3.8 min.", "r²SCAN+rVV10 single point (6 atoms, 144 k-points, spin-polarised, light settings): 94 s on 4 vCPUs (Intel Xeon).", "r²SCAN+rVV10 single point with band energies (6 atoms, 576 k-points, bands at 121 k-points, spin-polarised): 23 s on 16 vCPUs (Intel Xeon).", "Together these used 95 vCPU-minutes."]}}